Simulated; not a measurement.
{"formula": "MgIn2CrF6", "space_group": "I4/mmm", "property": "effective masses", "method": {"name": "r²SCAN+U without spin–orbit coupling or phonons, as the bare bands' conductivity masses, averaged over each edge's carriers at 300 K", "program": "The DFT code and BoltzTraP2 26.3.1"}, "notes": ["A carrier's mass is the harmonic mean over directions.", "The distance to the next band is the least at one k-point, among the states within 0.1 eV of the edge.", "A density-of-states mass is that of one band with both spins which would hold as many carriers.", "Spin–orbit coupling on its heavy atoms can change the masses markedly.", "The moments are held in their order, which a real crystal may have lost at 300 K. Another order, even of nearly the same energy, can halve or double a heavy mass.", "Values are capped at 50 mₑ. A heavier mass is only rough, and the interpolation's noise can make it far too light.", "These masses can depend strongly on the U, and with the same U two codes differed by a quarter in one of our tests. Real carriers in such a crystal may hop as small polarons, which are left out.", "Coordinates of k are in the reciprocal axes of the conventional cell.", "The remaining notes are on the crystal's structure and ground state.", "In our tests on five chlorides and bromides, the gap in r²SCAN with a U was up to 1.5 eV too narrow. We have tested no fluoride, whose gap may be several eV too narrow.", "r²SCAN+U can choose the wrong magnetic order, or give one to a crystal that really has none."], "caution": "Some of these results are doubtful; see the notes after them.", "structure": {"cell": {"a": 5.961, "c": 8.019}, "sites": [["Mg", "2a", 0, 0, 0], ["In", "4d", 0, 0.5, 0.25], ["Cr", "2b", 0, 0, 0.5], ["F", "4e", 0, 0, 0.2528], ["F", "8h", 0.2378, 0.2378, 0]], "relaxed_in": "r²SCAN+U (U = 1 eV on Cr)", "starting_structure": "a calculated one from the Alexandria database"}, "values": {"electron_mass_mₑ": 0.5, "electron_masses_by_direction_mₑ": {"in the ab plane": 0.8, "along c": 0.28}, "electron_density_of_states_mass_mₑ": 0.35, "effective_density_of_conduction_states_at_300_K_per_cm3": 5.1e+18, "conduction_bottom_at": "zone-boundary point k = (0, 0, 1)", "distance_to_the_next_conduction_band_of_its_spin_eV": 1.29, "distance_to_the_conduction_bottom_of_the_other_spin_eV": 0.45, "hole_mass_mₑ": 10, "hole_masses_by_direction_mₑ": {"in the ab plane": 6.8, "along c": "over 50"}, "hole_density_of_states_mass_mₑ": 9.5, "effective_density_of_valence_states_at_300_K_per_cm3": 7.4e+20, "valence_top_at": "zone-boundary point k = (0, 0, 1)", "distance_to_the_next_valence_band_of_its_spin_eV": 0.98, "distance_to_the_valence_top_of_the_other_spin_eV": 1.51}, "ground_state": {"method": "r²SCAN+U", "program": "dft", "energy_above_hull_meV_per_atom": 124, "magnetic_order": "ferromagnetic", "kind_of_order_is_decided_in_this_method": false}, "notes_on_the_results": {"notes": ["Holes, whose edge lies at the zone-boundary point k = (0, 0, 1): 6.77 mₑ in the ab plane and 2800 along c, with a harmonic mean of 10.1. Their density-of-states mass, that of one band with both spins which would hold as many carriers as all their valleys do, is 9.53 mₑ. At the edge's own wavevector, the next band of its spin lies 1.09 eV lower. Among the states within 0.1 eV of the edge, that vertical distance falls to about 0.98 eV. The other spin's edge lies about 1.51 eV lower.", "The gap of these bands, 1.03 eV, is well under HSE06's, 2.40, but HSE06 can overstate the gaps of such compounds, so either may be the nearer.", "The remaining notes are on the crystal's structure and ground state.", "The magnetic order is undecided, since the lowest states are too close to rank with confidence.", "The gap depends on the order: in r²SCAN+U and on the same k-points, another state, with opposed spins and no net moment, has a gap that is 0.26 eV wider."], "on_the_method": {"known_error": "We have no test on magnets or on bands as narrow as its holes', whose masses depend strongly on the functional and the U, and whose real carriers often hop as small polarons."}}, "run_times": {"this_property": ["r²SCAN+U single point with band energies, 6 runs (10 atoms, 384 k-points, spin-polarised): from 11 s (bands at 40 k-points) to 23 s (bands at 320 k-points) on 16 vCPUs (AMD EPYC), summing to 97 s.", "r²SCAN+U single point with band energies (10 atoms, 384 k-points, bands at 1 k-point, spin-polarised): 13 s on 4 vCPUs (AMD EPYC).", "BoltzTraP2, band interpolation and Boltzmann transport (10 atoms, 3 bands, 301 irreducible k-points): 12 s on 4 vCPUs (AMD EPYC).", "Together these used 28 vCPU-minutes."]}}